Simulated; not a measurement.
{"formula": "AgSnAsSe3", "space_group": "P2_1/m", "property": "electric field gradients and quadrupole couplings", "method": {"name": "r²SCAN+rVV10", "program": "dft", "known_error": "In our tests on 74 crystals, 83 quadrupole couplings of various elements lay typically 10% from the measured ones, and within 25% four times in five, though small ones can be far off."}, "notes": ["The gradients are for atoms at rest. Vzz is the tensor's principal value of largest size. A coupling is the size of eQVzz/h, for the isotope's tabulated quadrupole moment Q (Stone, IAEA, INDC(NDS)-0833, 2021). A site's number counts its element's sites in the structure's order.", "Spin–orbit coupling is left out, which can move the gradients at and beside Sn. In our tests it moved some heavy elements' by next to nothing, and Bi's in Bi₂Se₃ by over half.", "The remaining notes are on the crystal's structure and ground state.", "r²SCAN+rVV10 puts Cu's and Ag's filled d levels too high, so such a compound's gap is typically 0.6 to 1.1 eV too narrow, and can close."], "structure": {"cell": {"a": 8.227, "b": 3.892, "c": 9.232, "beta": 102.38}, "sites": [["Ag", "2e", 0.0818, 0.25, 0.0995], ["Sn", "2e", 0.219, 0.25, 0.7776], ["As", "2e", 0.6863, 0.25, 0.6064], ["Se", "2e", 0.1069, 0.25, 0.3872], ["Se", "2e", 0.5654, 0.25, 0.3422], ["Se", "2e", 0.7253, 0.25, -0.007]], "relaxed_in": "r²SCAN+rVV10", "starting_structure": "a calculated one from the Alexandria database"}, "values": {"sites": {"Ag": {"Vzz_1e21_V_per_m2": -4.77, "asymmetry": 0.37}, "Sn": {"Vzz_1e21_V_per_m2": 9.86, "asymmetry": 0.21}, "As": {"Vzz_1e21_V_per_m2": -7.36, "asymmetry": 0.21, "Vzz_axis": "at 33° to its shortest bond (to Se)", "isotope": "75As", "quadrupole_coupling_size_MHz": 55.4, "highest_NQR_line_MHz": 27.9}, "Se1": {"Vzz_1e21_V_per_m2": -20.9, "asymmetry": 0.64}, "Se2": {"Vzz_1e21_V_per_m2": 21.1, "asymmetry": 0.34}, "Se3": {"Vzz_1e21_V_per_m2": 5.45, "asymmetry": 0.7}}}, "ground_state": {"method": "r²SCAN+rVV10", "program": "dft", "energy_above_hull_meV_per_atom": 97, "magnetic_order": "none"}, "notes_on_the_results": {"notes": ["By Löwdin's projections, As's p orbital along the axis of Vzz holds 0.98 electrons, and the two across it 0.90 each on average. These counts move charge from anions to cations, so they compare only between sites with like neighbours, and to about 0.03 electron. In our tests an imbalance of under 0.2 electron followed the gradient poorly."]}, "run_times": {"this_property": ["r²SCAN+rVV10 single point with electric field gradients (12 atoms, 140 k-points): 12 s on 16 vCPUs (AMD EPYC).", "r²SCAN+rVV10 single point (12 atoms, 140 k-points): 16 s on 16 vCPUs (AMD EPYC).", "Together these used 7.5 vCPU-minutes."]}}